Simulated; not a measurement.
{"formula": "ThSn2F8", "space_group": "C2/m", "property": "relaxed structure and formation energy", "method": {"name": "r²SCAN+rVV10", "program": "our DFT code", "known_error": "On layered crystals in our tests, it missed measured formation enthalpies by 0.08 eV per atom and volumes by 1.9% on average; but in 131 F-rich crystals, r²SCAN+rVV10, mostly without a U, made every volume smaller than the measured one, by 6% on average. Its competing phases and elements may have used any of our builds. Put on one zero, their energies agreed within 0.13 meV per atom in nine of ten, but about one magnetic run in fifty ended in another state."}, "notes": ["A learned potential took the relaxation's first steps, and DFT finished it. No distortion of lower symmetry was looked for, except any that an order of spins or orbitals brings, so the crystal may be unstable against one.", "The values with spin–orbit coupling rest on a further run, with no atom moved. All the others leave it out. In our tests on ThN and ThTe, the coupling raised the formation energy by 0.01 eV per atom in our DFT code, but by 0.06 and 0.03 in VASP.", "The hull is built from a list of measured and predicted phases of these elements, in the same method. Most of those were relaxed by a learned potential and then loosely by DFT, which in a few left the potential's cell as it was.", "In our tests the cohesive energies of Th to Cm missed by up to 1 eV per atom.", "A label such as F1 counts that element's sites, in the structure's order.", "The formation energy is relative to fcc Th, grey Sn and F₂ molecules.", "Our list of phases has no other structure of this formula, so none was compared.", "Thorium has no stable isotope, so this crystal is radioactive.", "The gap of a halide in r²SCAN+rVV10 is typically 25 to 35% too narrow, by our tests."], "structure": {"cell": {"a": 14.84, "b": 4.057, "c": 5.8, "beta": 112.62}, "sites": [["Th", "2a", 0, 0, 0], ["Sn", "4i", 0.3139, 0, 0.3333], ["F", "4i", 0.0986, 0, 0.4196], ["F", "4i", 0.152, 0, 0.9868], ["F", "4i", 0.2853, 0, 0.6715], ["F", "4i", 0.4864, 0, 0.1986]], "relaxed_in": "r²SCAN+rVV10", "before_relaxation": {"source": "a calculated one from the Alexandria database", "space_group": "C2/m", "cell": {"a": 15.031, "b": 4.103, "c": 6.013, "beta": 111.62}, "sites": [["Th", "2a", 0, 0, 0], ["Sn", "4i", 0.3106, 0, 0.3282], ["F", "4i", 0.0916, 0, 0.398], ["F", "4i", 0.1564, 0, 0.9976], ["F", "4i", 0.2773, 0, 0.6633], ["F", "4i", 0.4748, 0, 0.1749]]}}, "values": {"formation_energy_eV_per_atom": -3.316, "energy_above_hull_meV_per_atom": 43, "cohesive_energy_eV_per_atom": 5.17, "band_gap_eV": 4.7, "gap_is_direct": false, "least_direct_gap_eV": 4.91, "density_g_per_cm3": 6.4, "volume_Å3_per_atom": 14.65, "magnetic_order": "none", "formation_energy_with_spin_orbit_eV_per_atom": -3.31, "band_gap_with_spin_orbit_eV": 4.66, "least_direct_gap_with_spin_orbit_eV": 4.86, "dimensions_of_bonding": 2, "is_polar": false, "nearest_neighbours_Å": {"Sn–F": 2.16, "Th–F": 2.29}, "neighbours": {"Th": "8 F (2 at 2.29, 2 at 2.31 and 4 at 2.38 Å) [ThF₈ cube]", "Sn": "6 F (1 at 2.16 and 5 at 2.47 to 2.53 Å) [3 more F at 2.92 to 2.95 Å]", "F1": "1 Th at 2.31 Å and 2 Sn at 2.53 Å", "F2": "1 Th at 2.29 Å and 1 Sn at 2.47 Å", "F3": "3 Sn (1 at 2.16 and 2 at 2.50 Å)", "F4": "2 Th at 2.38 Å (117° apart)"}, "shortest_distances_of_other_pairs_Å": {"Sn–Sn": 3.78}, "lowest_mixture_of_other_formulas": [{"formula": "ThSnF6", "space_group": "P2_1", "share_of_atoms": 0.727, "formation_energy_eV_per_atom": -3.701, "structure_is_from": "our own calculations"}, {"formula": "SnF2", "space_group": "Pbcn", "share_of_atoms": 0.273, "formation_energy_eV_per_atom": -2.446, "structure_is_from": "our own calculations"}], "energy_above_that_mixture_meV_per_atom": 43}, "notes_on_the_results": {"notes": ["Through its 8 F, Th shares edges with 2 Th, and corners with 6 Sn. Through its 6 F, Sn shares edges with 4 Sn, and corners with 3 Th.", "The strongest bonds, judged by their lengths, form layers, and the shortest contact between those is Sn–F at 2.92 Å.", "The SnF₂ in the mixture lies 5 meV per atom below a measured form, which is in space group C2/c (COD 1523455).", "No moments survive from a start with parallel spins.", "The band gap is indirect, from a point near k = (1, 0.44, −0.5) to a point near k = (1.39, 0, −0.4). The least direct gap lies at a point near k = (1.29, 0, −0.38). Here k is in the reciprocal axes of the conventional cell."]}, "run_times": {"relaxation_and_ground_state": ["The learned potential PET-MAD, first guess at the structure, which DFT may not use (11 atoms): 12 s on 4 vCPUs (AMD EPYC).", "Our DFT code, r²SCAN+rVV10 single point, 2 runs (11 atoms): 6 s (48 k-points) and 11 s (60 k-points, spin-polarised) on 4 vCPUs (Intel Xeon).", "Our DFT code, r²SCAN+rVV10 relaxation, 2 runs (11 atoms): 6 s (243 k-points, 2 steps) and 13 s (60 k-points, 10 steps) on 16 vCPUs (Intel Xeon).", "Our DFT code, r²SCAN+rVV10 single point with band energies (11 atoms, 60 k-points, bands at 112 k-points): 10 s on 16 vCPUs (Intel Xeon).", "Our DFT code, r²SCAN+rVV10 single point with band energies, 2 runs (11 atoms, 60 k-points): 10 s (bands at 30 k-points) and 12 s (bands at 33 k-points) on 4 vCPUs (Intel Xeon).", "Our DFT code, r²SCAN+rVV10+SOC single point with band energies (11 atoms, 48 k-points, bands at 11 k-points): 8 s on 16 vCPUs (Intel Xeon).", "Together these used 13 vCPU-minutes."]}}